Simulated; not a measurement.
{"property": "XPS core-level shifts at a defect", "host": "germanium", "formula": "Ge", "space_group": "Fd-3m", "defect": "Cu on a site of Ge", "symbol": "Cu_Ge(-3)", "charge": -3, "series": ["Core-level shifts of Cu in germanium", "Core-level shifts of the host's atoms around a guest on a site of Ge in germanium"], "method": "Every value is calculated by DFT, and not measured, in the plane-wave PAW program VASP 6.6.1. The cell has 216 sites, on the measured lattice (at 298 K, doi:10.1107/S0021889875010965), with one mean-value k-point, a cutoff of 410 eV, a finer grid for the density than usual and the PAW files Cu and Ge_GW. The Ge that gets a hole has Ge_d_GW instead, whose d shell is in the valence, both with the hole and without, but not in the relaxation or the table of atoms. The start is the lowest state of this charge in an earlier search of many sites, shapes and spins, in r²SCAN and HSE06. Its relaxation is in the meta-GGA r²SCAN, as a closed shell. That state's bonds, charges and core levels are used to choose at most three atoms, within 5.5 Å of the defect. On that structure, r²SCAN, the screened hybrid HSE06 and the GGA PBEsol give each one's binding energy as the difference of two total energies (ΔSCF), without and with a whole core hole. Its electron leaves the cell, the valence electrons relax, and the atoms and the other core electrons are held. The hole has no spin, and there is no spin–orbit coupling. Such an energy holds a constant of the PAW file, so only its shift is given, from a reference in the same supercell. Our own code aligns each cell with the perfect one by its far atoms' core levels, and takes out the potential of a charged defect's images, as Kumagai and Oba's point charges (Phys. Rev. B 89, 195205) in the crystal's calculated static permittivity. Bader charges are from critic2, with the smooth valence density summed in the whole density's basins, so they can differ from all-electron ones. The warm-ups start from neutral atoms' density, which in a charged cell draws a harmless warning from VASP's mixer (BRMIX).", "definitions": "A positive shift is to a higher binding energy. It's that between two peaks of one sample, with one Fermi level, in the limit of few defects. A defect that moves the Fermi level also moves all the peaks together, which isn't counted. A charged defect's own potential is counted, with no screening by free carriers or by a nearby defect of the other sign. The initial-state part is from the Kohn–Sham core level in the ground state, and the screening part is the rest, which is negative where the electrons screen the hole better than at the reference. The final state is the one that an SCF with a closed shell reached, and there are no satellites, widths or intensities. Few atoms lie beside a dilute defect, so a shift doesn't show that its peak could be seen. A small v is a vacancy.", "lab_check": "This method missed its lab check, whose mark was a mean miss of 25%. On 36 shifts of a host's atom with one or two known bonds changed, r²SCAN's mean miss was 0.63 eV, or 56% of the measured shifts' mean size (59% in HSE06 and 52% in PBEsol). Of the 34 that were measured at 0.3 eV or more, it gave 33 the right sign and 1 almost no shift, but it gave the smaller shift of Si–H in silicon the wrong sign. All are lines of O, C, Si, Ge or As, so no metal's line was checked, and none was measured at a lone defect in a bulk crystal. They are of the same bond at a surface, at an interface or in a film, where its strain, screening and charge differ. Our shift was too large in 13 of the 14 where our defect was charged (mostly O–H), and too small in 15 of the 22 where it was neutral. On 6 shifts between two forms of a guest, mostly in heavily doped or implanted samples, r²SCAN's mean miss was 2.55 eV (89%), with every sign right. Most of that miss is from two shifts in SiO₂ between forms of opposite charge, which it made about 2.5 times too large.", "known_error": "In our tests in r²SCAN, a cell about twice as large moved 35 shifts at 16 charged defects by a mean 0.02 eV (1.5% of their mean size) and at most 0.08, and 12 shifts at 6 neutral ones by a mean 0.04 eV (6%) and at most 0.15, at a deep defect in silicon. A cutoff of 600 eV with harder PAW files for the light elements moved 20 shifts by a mean 0.01 eV (0.7%). Like atoms' core levels in the perfect cells differ by up to 0.04 eV, and mostly by under 0.01, so a shift of under 0.1 eV means little. Searching 47 defects again, with three times the random moves, found a state that was over 0.1 eV lower at 5 of their 154 stable charges (3%), all in oxides.", "notes": ["With one k-point, atoms that should be alike beside a deep defect in silicon can differ in their places and shifts, and the most shifted of them is the one given. This host's narrow gap probably gives it the same error."], "lines": [{"line": "Cu 2p", "atom": "Cu1", "which": "the defect's own Cu", "neighbours_in_r²SCAN": "4 Ge at 2.28 Å", "Bader_charge_in_r²SCAN_e": -0.15, "against": "the line of Cu_i(+1) in the same crystal", "note": "With the hole the far atoms feel only part of the charge that they do of a hole in the perfect crystal (73% in PBEsol). So some charge may have fallen towards that hole, or another final state may lie close by, and this shift is less sure. With the hole in the reference the lowest empty level lies only 0.10 eV in PBEsol above the highest filled one, at this k-point. So some charge may have fallen towards that hole, or another final state may lie close by, and this shift is less sure.", "shift_eV": {"r²SCAN": -1.53, "HSE06": -1.69, "PBEsol": -1.31}, "agreement_between_methods": "The three methods agree on the sign. They span 0.38 eV, or 25% of their mean size.", "parts_in_r²SCAN_eV": {"initial_state": -0.72, "screening": -0.81}, "alignment_and_images_included_in_r²SCAN_eV": -0.62, "reference_sites_in_r²SCAN": [{"neighbours": "10 Ge at 2.51 to 2.87 Å", "Bader_charge_e": 0.27}]}, {"line": "Ge 2p", "atom": "Ge3", "which": "the Ge whose bonds the defect changes most, or one of several such, which is on or near a site of its own, 2.3 Å from the nearest part of the defect", "neighbours_in_r²SCAN": "1 Cu at 2.28 Å and 3 Ge at 2.45 to 2.46 Å", "Bader_charge_in_r²SCAN_e": 0.05, "against": "the line of Ge in the perfect crystal", "note": "With the hole the lowest empty level lies only 0.18 eV in PBEsol above the highest filled one, at this k-point. So some charge may have fallen towards that hole, or another final state may lie close by, and this shift is less sure.", "shift_eV": {"r²SCAN": -1.27, "HSE06": -1.3, "PBEsol": -1.15}, "agreement_between_methods": "The three methods agree on the sign. They span 0.15 eV, or 12% of their mean size.", "parts_in_r²SCAN_eV": {"initial_state": -1.28, "screening": 0.01}, "alignment_and_images_included_in_r²SCAN_eV": -0.44, "reference_sites_in_r²SCAN": [{"neighbours": "4 Ge at 2.45 Å", "Bader_charge_e": 0.0}]}], "structure_in_r²SCAN": {"shape": "One Cu lies on a 4-fold site of Ge, with 4 Ge at 2.28 Å.", "largest_force_eV_per_Å": 0.02, "triplet_above_the_closed_shell_at_this_structure_and_k_point_eV": 0.42, "nearest_and_most_shifted_atoms": {"columns": "atom, x, y and z (Å from the defect's middle), Bader charge (e), and initial-state shift (eV; Cu 2p and Ge 2p) from its own site in the perfect crystal, or for one of the defect's own atoms from its reference. The initial-state shifts of Ge are rough here, with the d shell frozen, which has moved them by up to 0.6 eV, or more than their size", "rows": ["Cu1 0.000 0.000 0.000 -0.15 -0.72", "Ge2 1.297 -1.350 -1.297 +0.05 -1.37", "Ge3 1.297 1.298 1.350 +0.05 -1.37", "Ge4 -1.350 1.297 -1.297 +0.05 -1.37", "Ge5 -1.315 -1.315 1.315 +0.08 -1.30", "Ge6 2.781 -0.075 -2.782 -0.01 -0.71", "Ge7 -0.075 2.782 -2.782 -0.01 -0.71", "Ge8 2.782 2.782 0.075 -0.01 -0.71", "Ge9 -2.807 -0.058 2.807 -0.02 -0.72", "Ge10 -0.058 -2.807 2.807 -0.02 -0.72", "Ge11 -2.807 -2.807 0.058 -0.02 -0.72", "Ge12 2.797 -2.820 -0.042 -0.02 -0.72", "Ge13 2.797 0.042 2.821 -0.02 -0.72", "Ge14 0.042 2.798 2.821 -0.02 -0.72", "Ge15 -2.820 2.798 -0.042 -0.02 -0.72", "Ge16 -2.820 0.042 -2.798 -0.02 -0.72", "Ge17 0.042 -2.821 -2.798 -0.02 -0.72"]}, "references": {"Cu_i(+1)": "One Cu lies between the sites, with 10 Ge at 2.51 to 2.87 Å."}, "primitive_cell_Å": ["0.0000 2.8289 -2.8289", "-2.8285 -2.8288 0.0000", "0.0000 2.8289 2.8289"], "supercell_matrix": [[3, 6, 3], [3, 0, 3], [3, 0, -3]], "nearest_image_Å": 17}, "run_times": ["r²SCAN relaxation in VASP, with core levels and a triplet's single point, 2 runs (216 to 217 atoms): 1,321 to 2,678 s each on 16 vCPUs (AMD EPYC).", "r²SCAN relaxation of the perfect cell in VASP, with core levels (216 atoms): 403 s on 16 vCPUs (AMD EPYC).", "r²SCAN single point in VASP, and its Bader charges in critic2, 3 runs (216 to 217 atoms): 897 to 1,190 s each on 16 vCPUs (AMD EPYC).", "r²SCAN single points without a core hole and with each, in VASP, from a semilocal warm-up, 4 runs (216 to 217 atoms): 955 to 1,792 s each on 16 vCPUs (AMD EPYC, Intel Xeon).", "HSE06 single point without a core hole, in VASP, from a semilocal warm-up, 5 runs (216 to 217 atoms): 1,335 to 3,085 s each on 16 vCPUs (AMD EPYC, Intel Xeon).", "HSE06 single point with a core hole, in VASP, from a semilocal warm-up, 4 runs (216 to 217 atoms): 1,534 to 2,596 s each on 16 vCPUs (AMD EPYC).", "PBEsol single points without a core hole and with each, in VASP, from a semilocal warm-up, 4 runs (216 to 217 atoms): 379 to 777 s each on 16 vCPUs (AMD EPYC, Intel Xeon).", "PBEsol single point without a core hole, in VASP, from a semilocal warm-up (216 atoms): 180 s on 16 vCPUs (AMD EPYC)."]}